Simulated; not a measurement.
{"material": "KTaO₃/AgTa₀.₇₅Sb₀.₂₅O₃ on AgTa₀.₇₅Sb₀.₂₅O₃(001)", "family": "junctions of perovskite oxides", "design": {"substrate": "AgTa0.75Sb0.25O3", "face": "001", "first": "KTaO3", "second": "AgTa0.75Sb0.25O3"}, "junction": "KTaO₃/AgTa₀.₇₅Sb₀.₂₅O₃ on AgTa₀.₇₅Sb₀.₂₅O₃(001)", "structure": "perovskite", "substrate": "AgTa₀.₇₅Sb₀.₂₅O₃", "face": "(001)", "method": {"program": "dft", "version": "0.2.0 for most permittivities and relaxations of superlattices", "settings": "PAW at 520 eV. Each layer is relaxed in r²SCAN as a strained bulk crystal. Its band edges are those of a dielectric-dependent hybrid, which is PBE0 with its share of exact exchange set once to the inverse of the layer's electronic permittivity in r²SCAN. r²SCAN adds the shifts from a finer k-mesh and from spin–orbit coupling. The potentials at the atoms of an r²SCAN superlattice line up the two layers, whose middles are held while the interfaces relax, and the barriers are the mean of its two interfaces'."}, "check_against_measurements": {"summary": "The barrier for holes was compared with five measured junctions (Schafranek et al., 2011; Treske et al., 2015; Baniecki et al., 2017; Kim et al., 2019; Hoffmann et al., 2026), which are too few for a verdict. Two of the five are photoemission values that their authors think 0.3 and 0.4 eV too small, and two more junctions were left out since laboratories disagree. Its mean error was 0.58 eV in a value, more than the measured values' mean size of 0.34 eV, and 0.43 eV in a change between two junctions, which beats predicting no change (0.73 eV) only through one of the five. Two barriers calculated as 1.1 eV were measured as 0.16 and 0.30 eV, and one calculated as −0.54 eV as 0.15 eV. HSE06, which hadn't been chosen beforehand, did better on the same five, with 0.37 eV in a value and 0.16 eV in a change. The barrier for electrons did worse than predicting no change, with a mean error of 1.2 eV on six junctions, whose values were derived from valence offsets and gaps, or from tunnelling fits that their authors call underestimates (Kim et al., 2017 and 2019; Cho et al., 2021). Alloys and the gaps are unchecked.", "properties": {"barrier for holes": {"bar": "missed, with too few cases, an error in a change of 0.43 eV, against a bar of 0.35 and 0.73 for predicting no change, and an error in a value of 0.58 eV, against a bar of 0.17", "least_change_taken_as_resolved": "0.75 eV"}}, "failed": {"barrier for electrons": "an error in a change of 0.83 eV, against a bar of 0.13 and 0.27 for predicting no change"}}, "warnings": "An alloy is one small ordered cell, the interfaces are undoped, and the atoms don't vibrate. Whether a layer could be grown, or would relax its strain, separate or take another structure, is untested. Each bulk layer keeps a centre of inversion, so a ferroelectric is calculated unpolarised. The superlattice's free planes can polarise. In five junctions with a titanate, barring their moves in the plane changed the r²SCAN line-up by up to 0.05 eV. Relaxed in the DFT code's r²SCAN, eleven alloys' lattice constants lay from 0.1% below to 0.8% above the interpolated ones, so an alloy's strains can be out by that much. Two B cations in equal amounts are in rock-salt order, whose gap may be far from a random alloy's. The layers share an AO plane at one interface and a BO₂ plane at the other, and the barriers are the mean of the two. Those planes leave no charge even where the cations' valences differ, so any electron gas is left out.", "definitions": "The barrier for electrons is the second layer's conduction edge less the first's, and that for holes is the first's valence edge less the second's. Of the four methods, the last is the result, and the only one that the check against measurements speaks of. The substrate only sets the lattice in the plane. Strain is positive under tension, against a lattice that in an alloy is interpolated linearly between calculated ones.", "barriers_from_the_first_layer_into_the_second_eV": {"r²SCAN": {"electrons": 0.238, "holes": -0.545}, "HSE06": {"electrons": 0.24, "holes": -0.391}, "dielectric-dependent hybrid": {"electrons": 0.184, "holes": -0.568}, "that hybrid with spin–orbit coupling": {"electrons": 0.289, "holes": -0.634}}, "calculated_alignment": "staggered (type II)", "layers": [{"material": "KTaO₃", "is_an_ordered_model_of_an_alloy": false, "strains_along_the_cell_vectors_in_the_plane_percent": [-1.72, -1.72], "principal_strains_in_the_plane_percent": [-1.72, -1.72], "strain_along_the_growth_percent": 0.64, "mean_bonds_A": {"Ta–O": 1.976}, "mean_B_O_B_angles_degrees": {"in the plane": 179.9, "across the plane": 180.0}, "electronic_permittivity_r2scan": 4.87, "share_of_exact_exchange": 0.205, "orbitals_of_the_edges_r2scan": {"valence": {"O 2p": 1.0}, "conduction": {"Ta 5d": 1.0}}, "gap_eV": {"r²SCAN": 2.671, "HSE06": 3.63, "dielectric-dependent hybrid": 3.98, "that hybrid with spin–orbit coupling": 3.835}, "structure_before_relaxing_A": {"symbols": ["O", "O", "O", "O", "O", "O", "O", "O", "O", "O", "O", "O", "Ta", "Ta", "Ta", "Ta", "K", "K", "K", "K"], "cell": [[5.546, 0.0, 0.0], [0.0, 5.546, 0.0], [0.0, 0.0, 8.063452]], "positions": [[1.24785, 1.52515, -0.201597], [4.02085, 1.24785, 0.201597], [1.52515, 4.29815, -0.201597], [4.29815, 4.02085, 0.201597], [0.277286, 0.0, 2.015863], [2.495714, 2.773, 2.015863], [1.24785, 1.52515, 4.233323], [4.02085, 1.24785, 3.830129], [1.52515, 4.29815, 4.233323], [4.29815, 4.02085, 3.830129], [-0.277286, 0.0, 6.047589], [3.050286, 2.773, 6.047589], [0.0, 0.0, 0.0], [2.773, 2.773, 0.0], [0.0, 0.0, 4.031726], [2.773, 2.773, 4.031726], [2.773, 0.0, 2.015863], [0.0, 2.773, 2.015863], [2.773, 0.0, 6.047589], [0.0, 2.773, 6.047589]]}, "structure_after_relaxing_A": {"symbols": ["O", "O", "O", "O", "O", "O", "O", "O", "O", "O", "O", "O", "Ta", "Ta", "Ta", "Ta", "K", "K", "K", "K"], "cell": [[5.546, 0.0, 0.0], [0.0, 5.546, 0.0], [0.0, 0.0, 8.031417]], "positions": [[1.38495, 1.38804, 8.030784], [4.15795, 1.38496, 0.000634], [1.38805, 4.16104, 8.030784], [4.16105, 4.15796, 0.000634], [0.000623, 1.6e-05, 2.007854], [2.772377, 2.773016, 2.007854], [1.38495, 1.38804, 4.016342], [4.15795, 1.38496, 4.015075], [1.38805, 4.16104, 4.016342], [4.16105, 4.15796, 4.015075], [5.545377, -1.6e-05, 6.023563], [2.773623, 2.772984, 6.023563], [-0.0, -0.0, 0.0], [2.773, 2.773, 0.0], [-0.0, -0.0, 4.015709], [2.773, 2.773, 4.015709], [2.772969, -0.00012, 2.007854], [3.1e-05, 2.77288, 2.007854], [2.773031, 0.00012, 6.023563], [-3.1e-05, 2.77312, 6.023563]]}}, {"material": "AgTa₀.₇₅Sb₀.₂₅O₃", "is_an_ordered_model_of_an_alloy": true, "strains_along_the_cell_vectors_in_the_plane_percent": [0.0, 0.0], "principal_strains_in_the_plane_percent": [0.0, 0.0], "strain_along_the_growth_percent": -0.12, "mean_bonds_A": {"Ta–O": 1.989, "Sb–O": 1.986}, "mean_B_O_B_angles_degrees": {"in the plane": 160.9, "across the plane": 160.7}, "electronic_permittivity_r2scan": 5.53, "share_of_exact_exchange": 0.181, "orbitals_of_the_edges_r2scan": {"valence": {"O 2p": 0.416, "Ag 4d": 0.578}, "conduction": {"O 2s": 0.009, "Ta 5d": 0.939, "Ag 5s": 0.024, "Ag 4d": 0.022}}, "gap_eV": {"r²SCAN": 2.364, "HSE06": 3.479, "dielectric-dependent hybrid": 3.596, "that hybrid with spin–orbit coupling": 3.49}, "structure_before_relaxing_A": {"symbols": ["O", "O", "O", "O", "O", "O", "O", "O", "O", "O", "O", "O", "Ta", "Ta", "Ta", "Sb", "Ag", "Ag", "Ag", "Ag"], "cell": [[5.546, 0.0, 0.0], [0.0, 5.546, 0.0], [0.0, 0.0, 7.843]], "positions": [[1.24785, 1.52515, -0.196081], [4.02085, 1.24785, 0.196081], [1.52515, 4.29815, -0.196081], [4.29815, 4.02085, 0.196081], [0.277292, 0.0, 1.96075], [2.495708, 2.773, 1.96075], [1.52515, 1.24785, 4.117581], [4.29815, 1.52515, 3.725419], [1.24785, 4.02085, 4.117581], [4.02085, 4.29815, 3.725419], [-0.277292, 0.0, 5.88225], [3.050292, 2.773, 5.88225], [0.0, 0.0, 0.0], [2.773, 2.773, 0.0], [0.0, 0.0, 3.9215], [2.773, 2.773, 3.9215], [2.773, 0.0, 1.96075], [0.0, 2.773, 1.96075], [2.773, 0.0, 5.88225], [0.0, 2.773, 5.88225]]}, "structure_after_relaxing_A": {"symbols": ["O", "O", "O", "O", "O", "O", "O", "O", "O", "O", "O", "O", "Ta", "Ta", "Ta", "Sb", "Ag", "Ag", "Ag", "Ag"], "cell": [[5.546, 0.0, 0.0], [0.0, 5.546, 0.0], [-0.002573, 0.110334, 7.833557]], "positions": [[1.226452, 1.654852, 7.609553], [4.000444, 1.229476, 0.223924], [1.542984, 4.426858, 7.609633], [4.316975, 4.001481, 0.224003], [0.316711, 0.02968, 1.960243], [2.424632, 2.801451, 1.963741], [1.559483, 1.274472, 4.164205], [4.325609, 1.612749, 3.670624], [1.217819, 4.043585, 4.162933], [3.983945, 4.381862, 3.669351], [5.226717, 0.080653, 5.873314], [3.118796, 2.854883, 5.869815], [-0.0, 0.0, 0.0], [2.773, 2.773, 0.0], [-0.001286, 0.055167, 3.916778], [2.771714, 2.828167, 3.916778], [2.760445, 0.03026, 1.947598], [-0.004412, 2.810542, 1.955484], [2.782983, 0.080074, 5.885959], [0.00184, 2.845792, 5.878073]]}}], "superlattice": {"thicknesses_A": {"AgTa₀.₇₅Sb₀.₂₅O₃": 21.5, "KTaO₃": 26.1}, "atoms_held": [1, 3, 6, 8, 11, 14, 17, 20, 23, 26, 29, 31, 34, 36, 39, 42, 45, 48, 51, 53, 56, 59, 63, 66, 70, 73, 76, 79, 82, 85, 89, 92, 95, 98, 102, 105, 108, 111, 115, 118], "structure_before_relaxing_A": {"symbols": ["O", "O", "O", "O", "O", "O", "O", "O", "O", "O", "O", "O", "O", "O", "O", "O", "O", "O", "O", "O", "O", "O", "O", "O", "O", "O", "O", "O", "O", "O", "O", "O", "O", "Ta", "Ta", "Ta", "Ta", "Ta", "Ta", "Ta", "Ta", "Sb", "Sb", "Sb", "Ag", "Ag", "Ag", "Ag", "Ag", "Ag", "Ag", "Ag", "Ag", "Ag", "Ag", "O", "O", "O", "O", "O", "O", "O", "O", "O", "O", "O", "O", "O", "O", "O", "O", "O", "O", "O", "O", "O", "O", "O", "O", "O", "O", "O", "O", "O", "O", "O", "O", "O", "O", "O", "O", "O", "O", "O", "Ta", "Ta", "Ta", "Ta", "Ta", "Ta", "Ta", "Ta", "Ta", "Ta", "Ta", "Ta", "Ta", "K", "K", "K", "K", "K", "K", "K", "K", "K", "K", "K", "K", "K"], "cell": [[5.546, 0.0, 0.0], [0.0, 5.546, 0.0], [-0.007076, 0.303418, 47.644387]], "positions": [[1.221949, 1.847937, 47.420383], [1.226452, 1.654852, 7.609553], [1.223879, 1.765186, 15.44311], [3.997871, 1.33981, 8.057481], [3.995298, 1.450144, 15.891038], [1.538481, 4.619943, 47.420463], [1.542984, 4.426858, 7.609633], [1.540411, 4.537192, 15.44319], [4.314402, 4.111815, 8.05756], [4.311829, 4.222149, 15.891117], [0.316711, 0.02968, 1.960243], [0.314138, 0.140014, 9.7938], [0.311565, 0.250348, 17.627357], [2.424632, 2.801451, 1.963741], [2.422059, 2.911785, 9.797298], [2.419486, 3.022119, 17.630855], [1.559483, 1.274472, 4.164205], [1.55691, 1.384806, 11.997762], [1.554337, 1.49514, 19.831319], [4.325609, 1.612749, 3.670624], [4.323036, 1.723083, 11.504181], [4.320463, 1.833417, 19.337738], [1.217819, 4.043585, 4.162933], [1.215246, 4.153919, 11.99649], [1.212673, 4.264253, 19.830047], [3.983945, 4.381862, 3.669351], [3.981372, 4.492196, 11.502908], [3.978799, 4.60253, 19.336465], [5.226717, 0.080653, 5.873314], [5.224144, 0.190987, 13.706871], [3.118796, 2.854883, 5.869815], [3.116223, 2.965217, 13.703372], [3.11365, 3.075551, 21.536929], [-0.0, 0.0, 0.0], [5.543427, 0.110334, 7.833557], [5.540854, 0.220668, 15.667114], [2.770427, 2.883334, 7.833557], [2.767854, 2.993668, 15.667114], [5.544714, 0.055167, 3.916778], [5.542141, 0.165501, 11.750335], [5.539568, 0.275835, 19.583892], [2.771714, 2.828167, 3.916778], [2.769141, 2.938501, 11.750335], [2.766568, 3.048835, 19.583892], [2.760445, 0.03026, 1.947598], [2.757872, 0.140594, 9.781155], [2.755299, 0.250928, 17.614712], [5.541588, 2.810542, 1.955484], [5.539015, 2.920876, 9.789041], [5.536442, 3.03121, 17.622598], [2.782983, 0.080074, 5.885959], [2.78041, 0.190408, 13.719516], [0.00184, 2.845792, 5.878073], [-0.000733, 2.956126, 13.71163], [5.542694, 3.06646, 21.545187], [1.377874, 1.691458, 23.549503], [1.377874, 1.691458, 31.58092], [1.377874, 1.691458, 39.612337], [4.150874, 1.688379, 23.55077], [4.150874, 1.688378, 31.582187], [4.150874, 1.688379, 39.613604], [4.15795, 1.38496, 0.000634], [1.380974, 4.464458, 23.549503], [1.380974, 4.464458, 31.58092], [1.380974, 4.464458, 39.612337], [4.153974, 4.461378, 23.55077], [4.153974, 4.461378, 31.582187], [4.153974, 4.461379, 39.613604], [4.16105, 4.15796, 0.000634], [5.539547, 0.303435, 25.55799], [5.539547, 0.303435, 33.589407], [5.539547, 0.303435, 41.620824], [2.765301, 3.076434, 25.55799], [2.765301, 3.076434, 33.589407], [2.765301, 3.076434, 41.620824], [1.377874, 1.691459, 27.566478], [1.377874, 1.691458, 35.597895], [1.377874, 1.691458, 43.629312], [4.150874, 1.688379, 27.565211], [4.150874, 1.688379, 35.596628], [4.150874, 1.688379, 43.628045], [1.380974, 4.464458, 27.566478], [1.380974, 4.464458, 35.597895], [1.380974, 4.464458, 43.629312], [4.153974, 4.461378, 27.565211], [4.153974, 4.461378, 35.596628], [4.153974, 4.461378, 43.628045], [5.538301, 0.303403, 21.542282], [5.538301, 0.303403, 29.573699], [5.538301, 0.303403, 37.605116], [5.538301, 0.303403, 45.636533], [2.766547, 3.076402, 29.573699], [2.766547, 3.076402, 37.605116], [2.766547, 3.076402, 45.636533], [5.538924, 0.303419, 23.550136], [5.538924, 0.303419, 31.581553], [5.538924, 0.303419, 39.61297], [2.765924, 3.076418, 23.550136], [2.765924, 3.076418, 31.581553], [2.765924, 3.076418, 39.61297], [2.773, 2.773, -0.0], [5.538924, 0.303419, 27.565845], [5.538924, 0.303419, 35.597262], [5.538924, 0.303419, 43.628679], [2.765924, 3.076418, 27.565845], [2.765924, 3.076418, 35.597262], [2.765924, 3.076418, 43.628679], [2.765893, 0.303298, 25.55799], [2.765893, 0.303298, 33.589407], [2.765893, 0.303298, 41.620824], [5.538955, 3.076298, 25.55799], [5.538955, 3.076298, 33.589407], [5.538955, 3.076298, 41.620824], [2.765955, 0.303539, 21.542282], [2.765955, 0.303539, 29.573699], [2.765955, 0.303539, 37.605116], [2.765955, 0.303539, 45.636533], [5.538893, 3.076538, 29.573699], [5.538893, 3.076538, 37.605116], [5.538893, 3.076538, 45.636533]]}, "structure_after_relaxing_A": {"symbols": ["O", "O", "O", "O", "O", "O", "O", "O", "O", "O", "O", "O", "O", "O", "O", "O", "O", "O", "O", "O", "O", "O", "O", "O", "O", "O", "O", "O", "O", "O", "O", "O", "O", "Ta", "Ta", "Ta", "Ta", "Ta", "Ta", "Ta", "Ta", "Sb", "Sb", "Sb", "Ag", "Ag", "Ag", "Ag", "Ag", "Ag", "Ag", "Ag", "Ag", "Ag", "Ag", "O", "O", "O", "O", "O", "O", "O", "O", "O", "O", "O", "O", "O", "O", "O", "O", "O", "O", "O", "O", "O", "O", "O", "O", "O", "O", "O", "O", "O", "O", "O", "O", "O", "O", "O", "O", "O", "O", "O", "Ta", "Ta", "Ta", "Ta", "Ta", "Ta", "Ta", "Ta", "Ta", "Ta", "Ta", "Ta", "Ta", "K", "K", "K", "K", "K", "K", "K", "K", "K", "K", "K", "K", "K"], "cell": [[5.546, 0.0, 0.0], [0.0, 5.546, 0.0], [-0.007076, 0.303418, 47.644387]], "positions": [[1.334493, 1.739845, 47.504857], [1.226452, 1.654852, 7.609553], [1.210192, 1.781393, 15.474832], [3.997871, 1.33981, 8.057481], [3.975907, 1.432405, 15.892669], [1.430393, 4.514435, 47.507795], [1.542984, 4.426858, 7.609633], [1.556368, 4.554246, 15.443129], [4.314402, 4.111815, 8.05756], [4.339088, 4.198647, 15.863647], [0.246558, 0.009401, 1.957134], [0.314138, 0.140014, 9.7938], [0.263204, 0.218312, 17.624957], [2.497964, 2.771246, 1.970434], [2.422059, 2.911785, 9.797298], [2.472536, 3.090835, 17.627934], [1.585904, 1.248093, 4.136716], [1.55691, 1.384806, 11.997762], [1.514366, 1.528749, 19.684503], [4.364898, 1.643717, 3.694082], [4.323036, 1.723083, 11.504181], [4.285264, 1.819995, 19.418823], [1.199792, 4.02078, 4.135282], [1.215246, 4.153919, 11.99649], [1.196042, 4.267876, 19.820857], [3.95674, 4.410913, 3.689023], [3.981372, 4.492196, 11.502908], [3.967562, 4.616563, 19.443001], [5.235335, 0.076575, 5.874955], [5.224144, 0.190987, 13.706871], [3.10759, 2.852511, 5.871393], [3.116223, 2.965217, 13.703372], [2.955431, 3.04109, 21.562006], [0.020486, 0.026585, -0.011335], [5.543427, 0.110334, 7.833557], [5.542169, 0.214377, 15.66326], [2.770427, 2.883334, 7.833557], [2.774916, 2.994817, 15.667748], [5.544751, 0.05618, 3.9185], [5.542141, 0.165501, 11.750335], [5.551345, 0.281702, 19.582932], [2.779316, 2.82802, 3.918719], [2.769141, 2.938501, 11.750335], [2.751519, 3.059856, 19.589795], [2.775338, 0.056353, 1.920781], [2.757872, 0.140594, 9.781155], [2.759407, 0.25002, 17.623656], [5.540829, 2.840357, 1.926995], [5.539015, 2.920876, 9.789041], [5.533293, 3.015837, 17.640476], [2.78176, 0.075738, 5.88496], [2.78041, 0.190408, 13.719516], [0.003307, 2.843302, 5.877125], [-0.000733, 2.956126, 13.71163], [5.528039, 3.03649, 21.59841], [1.374424, 1.68905, 23.525785], [1.377874, 1.691458, 31.58092], [1.380218, 1.692587, 39.606445], [4.139516, 1.666506, 23.645553], [4.150874, 1.688378, 31.582187], [4.15268, 1.692609, 39.615799], [4.100056, 1.324662, 0.077861], [1.374767, 4.447478, 23.503837], [1.380974, 4.464458, 31.58092], [1.38017, 4.465069, 39.60658], [4.146332, 4.462464, 23.615861], [4.153974, 4.461378, 31.582187], [4.152683, 4.46509, 39.615959], [4.225273, 4.096201, 0.08182], [5.579677, 0.290603, 25.571227], [5.539547, 0.303435, 33.589407], [5.554305, 0.308241, 41.615858], [2.735815, 3.078365, 25.557184], [2.765301, 3.076434, 33.589407], [2.752485, 3.080807, 41.618833], [1.383319, 1.686323, 27.580683], [1.377874, 1.691458, 35.597895], [1.383048, 1.696132, 43.647255], [4.154691, 1.686575, 27.555399], [4.150874, 1.688379, 35.596628], [4.155784, 1.699725, 43.597814], [1.382918, 4.457586, 27.586331], [1.380974, 4.464458, 35.597895], [1.380172, 4.468077, 43.646418], [4.154685, 4.457745, 27.560355], [4.153974, 4.461378, 35.596628], [4.151372, 4.471644, 43.59683], [5.434694, 0.343737, 21.574995], [5.534538, 0.302415, 29.577268], [5.538301, 0.303403, 37.605116], [5.474405, 0.307494, 45.622696], [2.77388, 3.072971, 29.574559], [2.766547, 3.076402, 37.605116], [2.835041, 3.083228, 45.636286], [5.534585, 0.291435, 23.556727], [5.538924, 0.303419, 31.581553], [5.540423, 0.306035, 39.612459], [2.779061, 3.060303, 23.564691], [2.765924, 3.076418, 31.581553], [2.765511, 3.078998, 39.609278], [2.760029, 2.79857, -0.011039], [5.542787, 0.298474, 27.566427], [5.538924, 0.303419, 35.597262], [5.53733, 0.31169, 43.625691], [2.765724, 3.072297, 27.57422], [2.765924, 3.076418, 35.597262], [2.771553, 3.084882, 43.620248], [2.767209, 0.294931, 25.571754], [2.765893, 0.303298, 33.589407], [2.766891, 0.308573, 41.616164], [5.542075, 3.06887, 25.563718], [5.538955, 3.076298, 33.589407], [5.540287, 3.081522, 41.616148], [2.763952, 0.269727, 21.598526], [2.76757, 0.301282, 29.576479], [2.765955, 0.303539, 37.605116], [2.770096, 0.320055, 45.618843], [5.539652, 3.074105, 29.576154], [5.538893, 3.076538, 37.605116], [5.539786, 3.092974, 45.619336]]}}, "run_times": ["r²SCAN relaxation of a strained layer in the DFT code, 4 runs (20 atoms): 27 to 65 s each on 16 vCPUs (AMD EPYC, Intel Xeon).", "r²SCAN bands and permittivity of a strained layer in the DFT code, 2 runs (20 atoms): 69 to 273 s each on 16 vCPUs (Intel Xeon).", "r²SCAN, HSE06, dielectric-dependent hybrid and spin–orbit levels of a strained layer in the DFT code, 2 runs (20 atoms): 183 to 274 s each on 16 vCPUs (Intel Xeon).", "r²SCAN relaxation of the superlattice (120 atoms): 521 s on 16 vCPUs (Intel Xeon)."]}